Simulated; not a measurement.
{"material": "amorphous La₀.₅Si₀.₅O₁.₅N₀.₁₇ on monolayer MoTe₂", "family": "amorphous insulators on monolayer channels", "design": {"channel": "MoTe2", "host": "Si", "guest": "La", "share": 0.5, "nitrogen": 0.1}, "what": "one cell of amorphous La₀.₅Si₀.₅O₁.₅N₀.₁₇", "formula": "La19N7O56Si19", "method": "Quenched from the melt with the learned potential PET-MAD, which also gave the vibrations, and relaxed with its cell in r²SCAN (our DFT code). The gap with vibrations is from one snapshot, so its difference from the gap at rest is noisy. A gap is at Γ. It passes over one filled level for every 20 anions, and up to as many empty ones that are spread over fewer than ten atoms. The optical permittivity is from r²SCAN in VASP.", "check_against_measurements": {"summary": "This method failed its check, against 20 barriers for holes by photoemission on MoS₂ and WS₂ of one or more layers. A change of insulator was 1.31 eV off (root mean square), where 0.5 was allowed and predicting no change gives 1.28. The values were 1.0 eV off, and the worst, one each of TiO₂ and ZnO, 2.5 eV. Three changes of channel on silica were 0.95 eV off, against 0.57. Six conduction edges by internal photoemission were from 0.4 eV too low to 1.4 eV too high. These figures are from before hydrogen was tethered to the anions in the melt. The channel's gap, which the barrier for electrons subtracts, is unchecked, as are the density, the permittivity and the bonds.", "properties": {}}, "caveats": ["By our own rule, a cell is partly crystallised if its cations' strongest Bragg peak is over half a perfect crystal's. Glassy ones have 0.15 to 0.4 of it, and some lie between.", "The hybrid's gaps of these glasses can miss those of real films by about 2 eV either way. Silica's is 9.9 eV against a measured 8.9 (Afanas'ev and Stesmans, 2000)."], "quench_ps": 13.8, "partly_crystallised": false, "density_g_cm3": 4.543, "optical_permittivity_zz": 3.32, "gap_ev": {"r2scan": 4.005, "hse06": 4.778, "dielectric_dependent_pbe0": 5.954, "dielectric_dependent_pbe0_with_vibrations": 5.766}, "cations": {"La": {"anions_around": 6.947, "median_bond_angstrom": 2.53}, "Si": {"anions_around": 4.0, "median_bond_angstrom": 1.652}}, "largest_force_left_ev_angstrom": 0.04, "structure_from_learned_potential": {"lattice_angstrom": [[11.49, 0.0, 0.0], [0.0, 11.49, 0.0], [0.0, 0.0, 11.49]], "sites_fractional": [["La", 0.498, 0.702, 0.4714], ["Si", 0.0622, 0.6107, 0.4744], ["Si", 0.2408, 0.5557, 0.1039], ["O", 0.8382, 0.9346, 0.9102], ["Si", 0.7527, 0.3924, 0.6989], ["O", 0.0796, 0.9956, 0.823], ["O", 0.6264, 0.0953, 0.9167], ["La", 0.7952, 0.6681, 0.6016], ["O", 0.76, 0.7268, 0.8285], ["O", 0.6651, 0.9836, 0.7116], ["O", 0.8942, 0.071, 0.5291], ["La", 0.8082, 0.176, 0.3188], ["O", 0.7827, 0.97, 0.2962], ["O", 0.2169, 0.2249, 0.4662], ["N", 0.4501, 0.9855, 0.7933], ["La", 0.4351, 0.9857, 0.3556], ["O", 0.7965, 0.5625, 0.9924], ["Si", 0.5055, 0.618, 0.7725], ["La", 0.1611, 0.201, 0.8532], ["La", 0.8281, 0.7469, 0.3032], ["Si", 0.8734, 0.8171, 0.8383], ["Si", 0.5151, 0.2098, 0.2104], ["O", 0.9333, 0.6046, 0.4157], ["O", 0.1925, 0.4109, 0.837], ["O", 0.5963, 0.547, 0.1292], ["O", 0.9632, 0.2064, 0.9264], ["O", 0.3668, 0.7901, 0.3498], ["Si", 0.7335, 0.5894, 0.8649], ["La", 0.7286, 0.9753, 0.0766], ["O", 0.5095, 0.1349, 0.6274], ["Si", 0.2749, 0.5242, 0.8468], ["Si", 0.0915, 0.8176, 0.3191], ["La", 0.4158, 0.0491, 0.0153], ["O", 0.7568, 0.4389, 0.5621], ["O", 0.4079, 0.8883, 0.1551], ["N", 0.0742, 0.2104, 0.6616], ["La", 0.164, 0.1339, 0.2221], ["La", 0.5219, 0.3605, 0.9102], ["O", 0.8955, 0.8539, 0.7017], ["La", 0.0058, 0.4665, 0.237], ["O", 0.1037, 0.5479, 0.0634], ["N", 0.9947, 0.7509, 0.8858], ["La", 0.6748, 0.4565, 0.3708], ["O", 0.2435, 0.4551, 0.2067], ["O", 0.7674, 0.8443, 0.4911], ["O", 0.4726, 0.4996, 0.4174], ["O", 0.8867, 0.3507, 0.3642], ["Si", 0.5951, 0.9823, 0.8399], ["Si", 0.946, 0.1776, 0.063], ["O", 0.1961, 0.6351, 0.819], ["O", 0.1367, 0.7193, 0.4179], ["N", 0.8119, 0.5119, 0.7686], ["O", 0.6557, 0.0511, 0.4762], ["O", 0.1247, 0.0196, 0.5287], ["Si", 0.5823, 0.0152, 0.5972], ["O", 0.232, 0.1074, 0.0352], ["O", 0.0161, 0.2738, 0.1452], ["Si", 0.7254, 0.5968, 0.1124], ["La", 0.0137, 0.5495, 0.8796], ["O", 0.2843, 0.1081, 0.663], ["O", 0.5945, 0.8649, 0.3436], ["O", 0.844, 0.2831, 0.6947], ["O", 0.9966, 0.8899, 0.4015], ["N", 0.2944, 0.6864, 0.1414], ["O", 0.3269, 0.5239, 0.9853], ["O", 0.6853, 0.6425, 0.4245], ["O", 0.5729, 0.6425, 0.6539], ["Si", 0.3075, 0.8069, 0.2209], ["O", 0.5901, 0.8827, 0.9419], ["La", 0.9, 0.0835, 0.7434], ["La", 0.1, 0.8944, 0.002], ["O", 0.2985, 0.8377, 0.6812], ["La", 0.3201, 0.3913, 0.3823], ["N", 0.5893, 0.5727, 0.8838], ["La", 0.9751, 0.3487, 0.5518], ["O", 0.6304, 0.3521, 0.7526], ["O", 0.0137, 0.753, 0.2212], ["O", 0.487, 0.2554, 0.0807], ["Si", 0.0014, 0.0228, 0.4546], ["O", 0.5582, 0.0734, 0.1944], ["O", 0.3893, 0.1972, 0.2811], ["Si", 0.4092, 0.1152, 0.7267], ["O", 0.4448, 0.7383, 0.8236], ["O", 0.0098, 0.1138, 0.3474], ["O", 0.8115, 0.1669, 0.1101], ["O", 0.0043, 0.0516, 0.0986], ["Si", 0.3661, 0.8575, 0.7992], ["O", 0.397, 0.5194, 0.7691], ["O", 0.2971, 0.8761, 0.9211], ["La", 0.1064, 0.8113, 0.7011], ["O", 0.0341, 0.625, 0.612], ["O", 0.394, 0.2083, 0.8313], ["La", 0.4901, 0.7112, 0.0393], ["O", 0.6119, 0.2764, 0.2877], ["O", 0.4989, 0.9148, 0.5499], ["N", 0.1937, 0.9018, 0.2516], ["Si", 0.7013, 0.9317, 0.407], ["O", 0.7159, 0.7399, 0.1199], ["O", 0.123, 0.4859, 0.4392], ["Si", 0.1746, 0.1479, 0.5777], ["O", 0.8113, 0.5486, 0.2145]]}, "structure_after_r2scan": {"lattice_angstrom": [[12.117, -0.123, 0.157], [-0.123, 10.896, 0.286], [0.157, 0.286, 11.547]], "sites_fractional": [["La", 0.5066, 0.7004, 0.4718], ["Si", 0.0471, 0.6103, 0.4952], ["Si", 0.2343, 0.5356, 0.1097], ["O", 0.8463, 0.9344, 0.9081], ["Si", 0.7643, 0.3841, 0.7038], ["O", 0.0874, 0.9839, 0.8238], ["O", 0.5995, 0.1041, 0.9062], ["La", 0.7816, 0.6716, 0.6133], ["O", 0.7589, 0.7263, 0.8366], ["O", 0.6447, 0.9826, 0.7094], ["O", 0.909, 0.0852, 0.5265], ["La", 0.8345, 0.1927, 0.2683], ["O", 0.7701, 0.9873, 0.2905], ["O", 0.2434, 0.209, 0.4478], ["N", 0.4386, 0.9809, 0.7964], ["La", 0.4293, 0.9933, 0.3553], ["O", 0.7777, 0.558, 0.0088], ["Si", 0.5046, 0.614, 0.7823], ["La", 0.1739, 0.1924, 0.8358], ["La", 0.8312, 0.7631, 0.3181], ["Si", 0.8764, 0.8079, 0.843], ["Si", 0.5344, 0.2195, 0.199], ["O", 0.9201, 0.6312, 0.4576], ["O", 0.1955, 0.4054, 0.8513], ["O", 0.6008, 0.5866, 0.1559], ["O", 0.9876, 0.2273, 0.9055], ["O", 0.3608, 0.784, 0.3666], ["Si", 0.7271, 0.5809, 0.8785], ["La", 0.7136, 0.9746, 0.0647], ["O", 0.5006, 0.1441, 0.6231], ["Si", 0.2767, 0.5238, 0.8547], ["Si", 0.091, 0.8157, 0.3289], ["La", 0.409, 0.0421, 0.0196], ["O", 0.7731, 0.443, 0.569], ["O", 0.4022, 0.8693, 0.1602], ["N", 0.0932, 0.2174, 0.6445], ["La", 0.1598, 0.1758, 0.1969], ["La", 0.5304, 0.3321, 0.8841], ["O", 0.9025, 0.8486, 0.7042], ["La", 0.9967, 0.4971, 0.2371], ["O", 0.1088, 0.5529, 0.0641], ["N", 0.9886, 0.7337, 0.8905], ["La", 0.6783, 0.4478, 0.3845], ["O", 0.225, 0.4055, 0.1923], ["O", 0.7572, 0.8601, 0.4909], ["O", 0.4816, 0.4913, 0.418], ["O", 0.8749, 0.3631, 0.3569], ["Si", 0.576, 0.9812, 0.836], ["Si", 0.9538, 0.1844, 0.0367], ["O", 0.1991, 0.6367, 0.8217], ["O", 0.1204, 0.7357, 0.453], ["N", 0.8047, 0.5021, 0.7861], ["O", 0.6498, 0.069, 0.4761], ["O", 0.1216, 0.0133, 0.5236], ["Si", 0.5739, 0.0237, 0.5929], ["O", 0.242, 0.1197, 0.0326], ["O", 0.9898, 0.289, 0.1314], ["Si", 0.7289, 0.6178, 0.126], ["La", 0.0178, 0.5255, 0.8682], ["O", 0.2843, 0.0962, 0.6523], ["O", 0.5883, 0.8767, 0.3486], ["O", 0.8564, 0.2768, 0.7029], ["O", 0.9941, 0.909, 0.3797], ["N", 0.2967, 0.6477, 0.1812], ["O", 0.3203, 0.5273, 0.992], ["O", 0.6865, 0.6436, 0.4307], ["O", 0.5675, 0.6461, 0.661], ["Si", 0.3043, 0.7881, 0.238], ["O", 0.5808, 0.8765, 0.9422], ["La", 0.9182, 0.0757, 0.7407], ["La", 0.0969, 0.8768, 0.0034], ["O", 0.2917, 0.8356, 0.6936], ["La", 0.3312, 0.394, 0.3694], ["N", 0.5868, 0.5616, 0.8887], ["La", 0.9645, 0.3317, 0.535], ["O", 0.6436, 0.329, 0.7344], ["O", 0.0182, 0.7256, 0.249], ["O", 0.493, 0.2713, 0.0746], ["Si", 0.0086, 0.0379, 0.4476], ["O", 0.5479, 0.0705, 0.1817], ["O", 0.4282, 0.222, 0.2923], ["Si", 0.4003, 0.1108, 0.7169], ["O", 0.4386, 0.7313, 0.8334], ["O", 0.0263, 0.1471, 0.3475], ["O", 0.8225, 0.1577, 0.064], ["O", 0.0201, 0.063, 0.0856], ["Si", 0.3557, 0.8481, 0.8097], ["O", 0.3966, 0.5124, 0.7805], ["O", 0.2926, 0.8624, 0.9348], ["La", 0.1103, 0.8026, 0.6964], ["O", 0.0432, 0.5911, 0.6354], ["O", 0.3814, 0.2103, 0.8141], ["La", 0.4709, 0.6909, 0.0493], ["O", 0.6463, 0.2776, 0.251], ["O", 0.4914, 0.9211, 0.5479], ["N", 0.1944, 0.8855, 0.2492], ["Si", 0.6909, 0.9492, 0.4046], ["O", 0.7498, 0.7668, 0.1243], ["O", 0.0925, 0.4925, 0.4264], ["Si", 0.1848, 0.1441, 0.5644], ["O", 0.8066, 0.5618, 0.2287]]}, "run_times": ["r²SCAN and HSE06 on the channel in our DFT code, 2 runs (3 to 12 atoms): 17 to 235 s each on 16 vCPUs (AMD EPYC, Intel Xeon).", "melt, quench and vibrations of the glass with PET-MAD, 6 runs (101 atoms): 1,865 to 2,825 s each on 4 vCPUs (AMD EPYC).", "r²SCAN relaxation of the glass in our DFT code, 6 runs (101 atoms): 283 to 578 s each on 16 vCPUs (AMD EPYC, Intel Xeon).", "levels of the glass in our DFT code, once with HSE06 and twice with dielectric-dependent PBE0, 6 runs (101 atoms): 199 to 437 s each on 16 vCPUs (AMD EPYC, Intel Xeon).", "melt and quench of the film with PET-MAD, 16 runs (156 atoms): 2,426 to 2,718 s each on 4 vCPUs (AMD EPYC).", "relaxation of the sheet on the film with PET-MAD and D3, 16 runs (192 atoms): 566 to 838 s each on 4 vCPUs (AMD EPYC).", "r²SCAN+rVV10 relaxation of the stack in our DFT code, 16 runs (192 atoms): 123 to 572 s each on 16 vCPUs (AMD EPYC, Intel Xeon)."]}